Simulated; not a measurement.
{"formula": "Hf2PdCu", "space_group": "P4/mmm", "property": "Bader charges", "method": {"name": "r²SCAN, with Bader's analysis of the density", "program": "our DFT code", "known_error": "In our tests on over 100 crystals, our DFT code's and VASP's mean charges of an element differed by 0.01 e in the median, and by about 0.3 e at most, in perchlorates, where our DFT code's match a calculation with all the electrons."}, "notes": ["A Bader charge is not an oxidation state: in a salt it's usually smaller, and in an alloy it also counts how the atoms share the space.", "Our own script averages the atoms' charges, and gives any maximum of the density on a bond between two like atoms of a non-metal or metalloid to those atoms.", "Electrons between the atoms, as in an electride, count as an atom's unless the density has a maximum there.", "The values leave out spin–orbit coupling."], "values": {"mean_charges_e": {"Hf": 1.43, "Pd": -1.59, "Cu": -1.27}, "mean_basin_volumes_Å3": {"Hf": 14.8, "Pd": 21.9, "Cu": 18.0}}, "structure": {"cell": {"a": 3.275, "c": 6.478}, "sites": [["Hf", "2g", 0, 0, 0.2576], ["Pd", "1c", 0.5, 0.5, 0], ["Cu", "1d", 0.5, 0.5, 0.5]], "relaxed_in": "r²SCAN", "starting_structure": "a calculated one from the Alexandria database"}, "ground_state": {"method": "r²SCAN", "program": "our DFT code", "energy_above_hull_meV_per_atom": 86, "magnetic_order": "none"}, "run_times": {"this_property": ["Our DFT code, r²SCAN single point with Bader charges (4 atoms, 2,800 k-points): 29 s on 4 vCPUs (Intel Xeon)."]}}